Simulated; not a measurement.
{"title": "Hydrogen abstraction by a radical, on α-cristobalite SiO₂(101) with 4.9 single silanols per nm²: first SiH₂Me₂ binds at O–H and loses H as H₂; and in this step the radical H takes a hydrogen from the grafted group's central atom", "sort": "hydrogen abstraction by a radical", "process": "Steps of this sort occur in a plasma's half-cycle of atomic layer deposition. These molecules and this surface are one of many combinations that were calculated for comparison, and need not be a working process.", "equation": "O–SiHMe₂* + H → O–SiMe₂* + H₂", "notation": "A star marks what is bound to the surface. The atoms before a grafted atom count the surface's hydrogens that its ligands have taken, and it may be bonded to more. Me is methyl.", "surface": "α-cristobalite SiO₂(101) with 4.9 single silanols per nm², carrying the product of O–H* + SiH₂Me₂ → O–SiHMe₂* + H₂. Its Si atom is bonded to one O of the face's own", "molecules": ["SiH₂Me₂, dimethylsilane", "H, hydrogen atom", "H₂, hydrogen"], "series": [{"series": "on α-cristobalite SiO₂(101) with 4.9 single silanols per nm²: first a precursor of Si binds at O–H and loses H as H₂; and in this step the radical H takes a hydrogen from the grafted group's central atom", "what_changes": "the rest of the precursor", "here": "SiH₂Me₂"}, {"series": "on α-cristobalite SiO₂(101) with 4.9 single silanols per nm²: first SiH₂Me₂ binds at O–H and loses H as H₂; and in this step the radical R takes a hydrogen from the grafted group's central atom", "what_changes": "the radical R", "here": "H"}], "method": {"slab": "The slab was cut from the bulk crystal, with two sheets of tetrahedra. Its lowest layers are held at the bulk's places, and their cut bonds are capped with H. Its top was annealed with the learned potential PET-MAD-S 1.6, and r²SCAN+rVV10 then chose among several forms. The cell has r²SCAN+rVV10's own lattice constants. For this record DFT relaxed all but the 40 held atoms of the slab's 121 (Si₃₃C₂H₂₂O₆₄), in a periodic cell of 12.86 by 12.86 Å at 99° (1.63 nm²) that is 25 Å high. Any DFT that went into making the slab beforehand, as for its lattice constants, was done in our DFT code, another plane-wave PAW code.", "dft": "Plane-wave PAW DFT in VASP 6.6.1, with a cutoff of 500 eV, the Γ point alone, Gaussian smearing of 0.01 eV and a dipole correction. Each gas is one molecule in a box, at the same cutoff. The PAW datasets are VASP's C_GW_new, H_GW, O_GW_new and Si, whose projectors are applied in real space on slabs. Structures were converged on r²SCAN+rVV10's own forces, to 0.03 eV/Å unless a doubt says otherwise, by our optimiser, in which a learned potential only chooses the next point. Each energy is then a single point from a fresh start, with its total moment held at a whole number. Where a closed shell on a slab had orbitals that polarise easily, or a narrow gap, a start with opposed moments was tried too, and a triplet if that won, if the gap was narrow or, in r²SCAN+rVV10, if one atom had filled and empty levels close together. A molecule with a small gap was tried at other total moments. Other methods began from r²SCAN+rVV10's moments, and on a slab kept an open shell's total. The lowest state is given, and that search can miss a lower one. The values in HSE06-D3(BJ), rev-vdW-DF2 and RPBE are such single points on r²SCAN+rVV10's structures, and not those methods' own minima or saddles. RPBE has no dispersion term, so can put a state that dispersion binds, as it does a large adsorbed molecule, far too high. Short launches in RPBE start each run, seed its spins, and print the charges of r²SCAN+rVV10's orbitals, which they then hold still. Their energies and forces, of which VASP can warn, aren't used.", "search": "The radical was set down by rule at the most open site, and the path was sought in DFT from there, with no wider search. Another path, or another reaction altogether, may exist.", "clusters": "A value “on a cluster” is the slab's in HSE06-D3(BJ), plus the named method's less HSE06-D3(BJ)'s on C2H9OSi, which is cut from each structure around the reacting atoms, with H on its 1 cut bonds. A gas is its own cluster. Those runs are PySCF's, all-electron and scalar-relativistic (X2C), with density fitting and no counterpoise correction. The functionals are in x2c-TZVPPall with added diffuse functions, and the VV10 and rVV10 terms are evaluated on densities that were converged without them. CCSD(T) is on restricted Hartree–Fock orbitals in x2c-TZVPPall, with a frozen core, and without the empty natural orbitals that MP2 and HSE06 hardly fill. MP2 adds those orbitals and the step to x2c-QZVPPall with diffuse functions, without extrapolating. Whatever the cluster leaves out, such as most of a molecule's binding by dispersion, stays the hybrid's. As a test of the cut, the change from r²SCAN+rVV10 to HSE06-D3(BJ) in the reaction energy differs by 0.02 eV between cluster and slab, or 3% of that value. In six other cases, ωB97M-V's values on a cluster lay a mean 0.07 eV (6%) from its values on the whole slab in our DFT code, mostly binding more, and 0.19 eV (25%) for one adsorption.", "zero_point_terms": "They are harmonic, from the vibrations of 12 atoms at and around the reacting bonds, with all the others held. Each is for r²SCAN+rVV10's own states, and needn't suit a method whose value is between others. DFT's are from central differences of 0.03 Å, which soften the turning of an X–H, so that a free H₂'s or HF's reads up to about 200i cm⁻¹. "}, "known_errors": ["This sort of step hasn't been checked against measurements. Where 17 of our saddles' energies from the gas were set against experiments, mostly for small molecules on silicon and metals, r²SCAN+rVV10 was off by 0.38 eV on average (70% of their mean size), and too low in 16. On the same structures the error was 0.30 eV (55%) in rev-vdW-DF2, 0.28 eV (51%) in RPBE. These checks, and any counts of repeated searches, are from calculations in our DFT code, another code. On our DFT code's structures for 81 cases, VASP's barriers and energies differed from that code's by a mean 0.016 eV in r²SCAN+rVV10 (1.4% of their mean size), by 0.009 eV or less in HSE06-D3(BJ) and RPBE (under 1%), and by 0.031 eV in rev-vdW-DF2 (3%). In the 38 quickest of 64 cases that were repeated whole, r²SCAN+rVV10's values differed by a median 0.013 eV (1%). But three of those searches ended with another path or site, and had values up to fourfold, or 1.5 eV, apart.", "In our DFT code, a finer k-mesh moved barriers and reaction energies by under 0.01 eV on average (under 1%), and by 0.17 eV at most.", "Energies are electronic ones, extrapolated to no smearing, with no zero-point, thermal or entropy terms and no spin–orbit coupling. They hold for this slab and coverage, and the slab's size wasn't varied for this case."], "reacting_bonds": {"site_and_mechanism": "from a SiH bonded to two C and one O", "bonds_to_form": ["H122–H113"], "bonds_to_break": ["Si112–H113"]}, "outcome": "No barrier was found along this path. DFT followed it downhill to the reacted state. It starts 0.04 eV below the reactants apart, with the gas's nearest atom 2.0 Å from one of the surface's. The path's largest rise is from the path's end to the products apart.", "values": [{"quantity": "barrier from the path's start to its end", "definition": "No saddle was found, in r²SCAN+rVV10. The other methods didn't test that.", "eV": {"r²SCAN+rVV10": 0.0}}, {"quantity": "largest rise", "definition": "Each method's own largest rise from one state to a later one, between the reactants and the products, among the states that it calculated. In r²SCAN+rVV10 it's from the path's end to the products apart.", "eV": {"r²SCAN+rVV10": 0.04, "CCSD(T) on a cluster": 0.04, "HSE06-D3(BJ)": 0.05, "rev-vdW-DF2": 0.04, "RPBE": 0.0, "ωB97M-V on a cluster": 0.03}, "agreement": "The slab's 3 methods with dispersion span 0.01 eV.", "zero_point_term_to_add_eV": {"r²SCAN+rVV10": -0.04}}, {"quantity": "reaction energy", "definition": "The energy of the products apart less that of the reactants apart. It's negative where the step releases energy. The surface after was relaxed from this path's end, and may not be in its lowest form.", "eV": {"r²SCAN+rVV10": -0.53, "CCSD(T) on a cluster": -0.41, "HSE06-D3(BJ)": -0.44, "rev-vdW-DF2": -0.66, "RPBE": -0.64, "ωB97M-V on a cluster": -0.35}, "agreement": "The slab's 3 methods with dispersion agree on the sign, and span 0.22 eV, or 42% of r²SCAN+rVV10's value. RPBE, without dispersion, has the same sign as r²SCAN+rVV10.", "zero_point_term_to_add_eV": {"r²SCAN+rVV10": 0.01}}, {"quantity": "reaction energy before anything leaves", "definition": "The energy of the path's end less that of the reactants apart.", "eV": {"r²SCAN+rVV10": -0.57, "CCSD(T) on a cluster": -0.45, "HSE06-D3(BJ)": -0.49, "rev-vdW-DF2": -0.7, "RPBE": -0.63, "ωB97M-V on a cluster": -0.38}, "agreement": "The slab's 3 methods with dispersion agree on the sign, and span 0.21 eV, or 37% of r²SCAN+rVV10's value. RPBE, without dispersion, has the same sign as r²SCAN+rVV10.", "zero_point_term_to_add_eV": {"r²SCAN+rVV10": 0.05}}, {"quantity": "desorption energy of what leaves", "definition": "The energy of the products apart less that of the path's end. It includes the surface's relaxation afterwards, and no barrier to it was searched for.", "eV": {"r²SCAN+rVV10": 0.04, "CCSD(T) on a cluster": 0.04, "HSE06-D3(BJ)": 0.05, "rev-vdW-DF2": 0.04, "RPBE": 0.0, "ωB97M-V on a cluster": 0.03}, "agreement": "The slab's 3 methods with dispersion agree on the sign, and span 0.01 eV.", "zero_point_term_to_add_eV": {"r²SCAN+rVV10": -0.04}}], "notes": ["A separate search over sites and conformers found no product of this equation alone that lies more than 0.05 eV below this path's.", "HSE06-D3(BJ)'s exact exchange is on VASP's coarser grid (PRECFOCK = Fast). "], "states": {"about": "All of these are r²SCAN+rVV10's, unless a key names another method. An atom's number is its place in the cell, and a bonded neighbour is any atom within about 1.3 times the sum of the covalent radii, which at a saddle can be a mere contact. Energies count from the surface before the step, with any arriving gas far away. Stiff vibrations are the harmonic ones above 1300 cm⁻¹, of the atoms around the reacting bonds alone. An atom's moment is that within its Voronoi cell. A slab's gap and edges are those of the whole thin slab at its k-points, surface states and underside included, so they aren't the material's own. Where a molecule has no bound empty level, its LUMO is a state of its box. The dipole is the whole cell's, and is positive where its positive end is on top. Bader's charges are from VASP's smooth valence density, in basins that critic2 found, and in tests lay up to 0.23 e from those of our DFT code (about 6% of Si's, and 10% of H's). ", "in_order": [{"state": "the surface before the step", "is": "a minimum", "lengths_Å": {"Si112–H113": 1.49}, "bonded_neighbours_Å": {"Si112": "H113 1.49, O98 1.66, C118 1.85, C114 1.86", "H113": "Si112 1.49"}, "bader_charges_e": {"Si112": 2.86, "H113": -0.67}, "gap_eV": {"r²SCAN+rVV10": 6.19, "HSE06-D3(BJ)": 7.05}, "band_edges_from_the_vacuum_eV": {"r²SCAN+rVV10": {"highest_filled": -7.6, "lowest_empty": -1.4}, "HSE06-D3(BJ)": {"highest_filled": -8.27, "lowest_empty": -1.22}}, "dipole_e_Å": 0.05}, {"state": "the arriving gas", "is": "an atom of H", "bonded_neighbours_Å": {"H122": "none"}, "bader_charges_e": {"H122": 0.0}, "moments_muB": {"molecule": 1.0, "H122": 1.0}}, {"state": "the path's start", "is": "no minimum, but the point from which DFT's free relaxation began, as a rule placed it", "energy_eV": -0.04, "lengths_Å": {"H122–H113": 2.04, "Si112–H113": 1.49}}, {"state": "the path's end", "is": "a minimum", "energy_eV": -0.57, "lengths_Å": {"H122–H113": 0.75, "Si112–H113": 3.39}, "bonded_neighbours_Å": {"Si112": "O98 1.66, C118 1.86, C114 1.87", "H113": "H122 0.75", "H122": "H113 0.75"}, "bader_charges_e": {"Si112": 2.17, "H113": 0.0, "H122": -0.01}, "moments_muB": {"cell": 1.0, "Si112": 0.65}, "gap_eV": {"r²SCAN+rVV10": 2.51, "HSE06-D3(BJ)": 2.98}, "dipole_e_Å": 0.06}, {"state": "the surface after the step", "is": "a minimum", "bonded_neighbours_Å": {"Si112": "O98 1.66, C118 1.86, C114 1.87"}, "bader_charges_e": {"Si112": 2.16}, "moments_muB": {"cell": 1.0, "Si112": 0.71}, "gap_eV": {"r²SCAN+rVV10": 2.48, "HSE06-D3(BJ)": 3.01}, "band_edges_from_the_vacuum_eV": {"r²SCAN+rVV10": {"highest_filled": -4.93, "lowest_empty": -2.45}, "HSE06-D3(BJ)": {"highest_filled": -5.34, "lowest_empty": -2.33}}, "dipole_e_Å": 0.04}, {"state": "the leaving gas", "is": "a molecule of H₂", "lengths_Å": {"H122–H113": 0.74}, "stiff_vibrations_per_cm": [4387], "bonded_neighbours_Å": {"H113": "H122 0.74", "H122": "H113 0.74"}, "bader_charges_e": {"H113": 0.0, "H122": 0.0}, "homo_lumo_gap_eV": {"r²SCAN+rVV10": 10.86, "HSE06-D3(BJ)": 11.46}}]}, "structures": {"about": "Positions in Å of the reacting groups and the atoms that hold them, with the vacuum along +z. The slab is periodic in its plane, so two bonded atoms may be printed a cell apart. The minima and saddles are r²SCAN+rVV10's.", "the path's start": "O98 1.25 11.26 13.85; Si112 0.97 10.75 15.41; H113 0.55 11.99 16.13; C114 -0.39 9.49 15.42; C118 2.54 10.09 16.13; H122 0.07 13.69 17.15", "the path's end": "O98 1.28 11.24 13.86; Si112 0.94 10.79 15.42; H113 -0.86 13.43 16.54; C114 -0.32 9.41 15.42; C118 2.53 10.28 16.25; H122 -1.36 13.96 16.71"}, "run_times": ["search for the lowest product with the learned potential PET-MAD and D3(BJ), 2 runs (122 to 123 atoms): 474 to 875 s each on 16 vCPUs (AMD EPYC, Intel Xeon).", "first guesses at the step's saddles with the learned potential PET-MAD and D3(BJ) (123 atoms): 460 s on 16 vCPUs (AMD EPYC).", "relaxations with a learned potential, and not DFT (121 atoms): 35 s on one shared H100.", "checks of the proposed structures with the learned potential PET-MAD and D3(BJ) (123 atoms): 45 s on 8 vCPUs (AMD EPYC).", "single points of a molecule or a capped cluster in HSE06-D3(BJ), ωB97M-V, r²SCAN+rVV10, in a triple-zeta basis, in PySCF, 5 runs (1 to 13 atoms): 4 to 133 s each on 8 vCPUs (AMD EPYC, Intel Xeon).", "CCSD(T) of a molecule or a capped cluster in a triple-zeta basis, with MP2 in a quadruple-zeta one, in PySCF, 3 runs (1 to 12 atoms): 3 to 37 s each on 8 vCPUs (AMD EPYC, Intel Xeon).", "CCSD(T) of a molecule or a capped cluster in a triple-zeta basis, with MP2 in a quadruple-zeta one, in PySCF, 2 runs (11 to 13 atoms): 98 to 125 s each on 16 vCPUs (AMD EPYC, Intel Xeon)."]}